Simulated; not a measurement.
{"formula": "TiTa3Mo", "space_group": "Cm", "property": "relaxed structure and formation energy", "method": {"name": "r²SCAN", "program": "dft", "known_error": "On alloys and other crystals with few anions or none in our tests, it missed measured formation enthalpies by 0.05 eV per atom and volumes by 1.5% on average. Its competing phases and elements may have used any of our builds. Put on one zero, their energies agreed within 0.13 meV per atom in nine of ten, but about one magnetic run in fifty ended in another state."}, "notes": ["A learned potential took the relaxation's first steps, and DFT finished it. No distortion of lower symmetry was looked for, except any that an order of spins or orbitals brings, so the crystal may be unstable against one.", "The values with spin–orbit coupling rest on a further run, with no atom moved. All the others leave it out.", "The hull is built from a list of measured and predicted phases of these elements, in the same method. Most of those were relaxed by a learned potential and then loosely by DFT, which in a few left the potential's cell as it was.", "In our tests the cohesive energies of 22 transition metals missed by 0.4 eV per atom on average, and a compound carries its elements' errors in proportion.", "The states at the Fermi level are averaged over about 0.1 eV.", "A label such as Ta1 counts that element's sites, in the structure's order.", "The formation energy is relative to ω-Ti (lower in r²SCAN than its usual form), bcc Ta and bcc Mo.", "Our list of phases has no other structure of this formula, so none was compared."], "structure": {"cell": {"a": 13.46, "b": 4.543, "c": 2.852, "beta": 97.88}, "sites": [["Ti", "2a", 0, 0, 0], ["Ta", "2a", 0.1939, 0, 0.7117], ["Ta", "2a", 0.4022, 0, 0.5301], ["Ta", "2a", 0.7955, 0, 0.1602], ["Mo", "2a", 0.5974, 0, 0.3554]], "relaxed_in": "r²SCAN", "before_relaxation": {"source": "a calculated one from the Alexandria database", "space_group": "Cm", "cell": {"a": 13.497, "b": 4.561, "c": 2.861, "beta": 97.87}, "sites": [["Ti", "2a", 0, 0, 0], ["Ta", "2a", 0.1937, 0, 0.7169], ["Ta", "2a", 0.4019, 0, 0.5375], ["Ta", "2a", 0.7957, 0, 0.1613], ["Mo", "2a", 0.5971, 0, 0.3576]]}}, "values": {"formation_energy_eV_per_atom": -0.04, "energy_above_hull_meV_per_atom": 60, "cohesive_energy_eV_per_atom": 6.88, "band_gap_eV": 0.0, "states_at_fermi_level_per_eV_per_atom": 1.02, "unenhanced_sommerfeld_coefficient_mJ_per_K2_per_mol_of_atoms": 2.39, "density_g_per_cm3": 13.2, "volume_Å3_per_atom": 17.27, "magnetic_order": "none", "formation_energy_with_spin_orbit_eV_per_atom": -0.044, "band_gap_with_spin_orbit_eV": 0.0, "states_at_fermi_level_with_spin_orbit_per_eV_per_atom": 1.01, "dimensions_of_bonding": 3, "is_polar": true, "nearest_neighbours_Å": {"Ta–Mo": 2.74, "Ti–Mo": 2.75}, "neighbours": {"Ti": "4 Mo (2 at 2.75 and 2 at 3.30 Å), 8 Ta at 2.84 to 3.39 Å and 2 Ti at 2.85 Å", "Ta1": "4 Mo (2 at 2.74 and 2 at 3.30 Å), 2 Ti at 2.84 and 3.08 Å and 8 Ta at 2.85 to 3.39 Å", "Ta2": "2 Mo at 2.74 and 3.28 Å, 8 Ta (5 at 2.81 to 2.92 and 3 at 3.34 to 3.39 Å) and 4 Ti (2 at 2.86 and 2 at 3.12 Å)", "Ta3": "2 Mo at 2.80 and 3.27 Å, 10 Ta at 2.81 to 3.34 Å and 2 Ti at 2.85 and 3.39 Å", "Mo": "8 Ta (4 at 2.74 to 2.80 and 4 at 3.27 to 3.30 Å), 4 Ti (2 at 2.75 and 2 at 3.30 Å) and 2 Mo at 2.85 Å"}, "lowest_mixture_of_other_formulas": [{"formula": "Ta5Mo2", "space_group": "C2/m", "share_of_atoms": 0.7, "formation_energy_eV_per_atom": -0.141, "structure_is_from": "Alexandria"}, {"formula": "Ti", "share_of_atoms": 0.2}, {"formula": "Ta", "space_group": "P-42_1m", "share_of_atoms": 0.1, "formation_energy_eV_per_atom": -0.01, "lies_below_the_elements_reference": true, "structure_is_from": "the Materials Project"}], "energy_above_that_mixture_meV_per_atom": 60}, "notes_on_the_results": {"notes": ["No lower state came from starting with parallel or opposed spins."]}, "run_times": {"relaxation_and_ground_state": ["The learned potential PET-MAD, first guess at the structure, which DFT may not use (5 atoms): 16 s on 4 vCPUs (AMD EPYC).", "r²SCAN single point, 16 runs (5 atoms): from 12 s (480 k-points, light settings) to 33 s (1,008 k-points) on 4 vCPUs (AMD EPYC), summing to 5.4 min.", "r²SCAN single point, 5 runs (10 atoms, spin-polarised, light settings): from 9 s (200 k-points) to 22 s (240 k-points) on 16 vCPUs (AMD EPYC), summing to 77 s.", "r²SCAN relaxation, 2 runs (5 atoms): 13 s (448 k-points, 8 steps) and 17 s (1,008 k-points, 5 steps) on 16 vCPUs (AMD EPYC).", "r²SCAN single point with band energies (5 atoms, 528 k-points, bands at 671 k-points): 13 s on 16 vCPUs (AMD EPYC).", "r²SCAN single point with density of states (5 atoms, 240 k-points, 1,920-point k-mesh for the density of states): 8 s on 16 vCPUs (AMD EPYC).", "r²SCAN+SOC single point with density of states (5 atoms, 240 k-points, 1,920-point k-mesh for the density of states): 31 s on 16 vCPUs (AMD EPYC).", "Together these used 65 vCPU-minutes."]}}